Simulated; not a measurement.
{"formula": "La2CrN4", "space_group": "Pnma", "property": "orbital make-up of the electronic states", "method": {"name": "r²SCAN, with Löwdin's projections of the states", "program": "our DFT code", "known_error": "In our tests on 61 crystals, our DFT code and VASP agreed within 0.05 eV on a centre and 1 point on a share nine times in ten, but another choice of orbitals often changes a share by 10 to 60% of itself, and typically moves a centre by 0.1 eV, or by 0.3 for an early metal's d and 0.7 for a metal's p."}, "notes": ["Our DFT code projects the states on free atoms' orbitals, made orthogonal by Löwdin's method, and our own script averages over energy, so counts and shares are approximate.", "A shell's centre is the mean energy of the middle 80% of its filled states, over all its element's atoms, and its marks are the means around their 10% and 90% points. Its count includes its share of the bonds, so a formally empty shell has one too.", "What a shell has below the lowest energy that is counted, as in the 2s bands of N, O and F, is left out, so its count can be short.", "Energies are from the valence-band top, and states are counted down to −12 eV. A shell may have gaps between its marks, so its centre is a mean and needn't be a level. Weight in a distant band can pull a mark far out, and the centre too.", "The shares of the highest filled and the lowest empty state are means over any states that are degenerate with them. Those within 0.3 eV can differ, since a flatter band nearby can outweigh that state.", "The rest of the states lies in shells that aren't named, such as most elements' outer s, or in no orbital, as between the atoms. Most metals' empty p shells aren't projected on, so their neighbours' counts and shares take in part of that weight.", "The d shell of La is wide enough to take in part of the neighbours' states, so its weight in the filled states can be too high.", "The f shell of La is empty in the free atom, so its count is mixed in from other states, and its weight in the filled states depends much on the projection.", "r²SCAN puts the empty f levels of La too low, so their share of the lowest empty states can be too high.", "The remaining notes are on the crystal's structure and ground state.", "The gap in r²SCAN is typically 20 to 30% too narrow, by our tests."], "values": {"filled_shells": {"La 5d": {"electrons_per_atom": 1.3, "centre_eV": -2.48, "lower_mark_eV": -3.9, "upper_mark_eV": -0.8}, "La 4f": {"electrons_per_atom": 0.2, "centre_eV": -1.48, "lower_mark_eV": -3.3, "upper_mark_eV": -0.4}, "Cr 3d": {"electrons_per_atom": 4.1, "centre_eV": -3.44, "lower_mark_eV": -4.1, "upper_mark_eV": -2.3}, "N 2p": {"electrons_per_atom": 3.9, "centre_eV": -2.22, "lower_mark_eV": -3.8, "upper_mark_eV": -0.6}}, "shares_within_0.3_eV_of_the_valence_band_top_percent": {"N 2p": 85, "La 5d": 6, "La 4f": 5, "Cr 3d": 1, "the rest": 3}, "shares_within_0.3_eV_of_the_conduction_band_bottom_percent": {"Cr 3d": 50, "La 5d": 21, "N 2p": 18, "La 4f": 6, "the rest": 4}, "shares_of_the_highest_filled_state_percent": {"N 2p": 88, "La 4f": 5, "La 5d": 4, "Cr 3d": 1, "the rest": 3}, "shares_of_the_lowest_empty_state_percent": {"Cr 3d": 52, "La 5d": 24, "N 2p": 15, "La 4f": 5, "the rest": 3}}, "structure": {"cell": {"a": 7.3, "b": 5.552, "c": 10.063}, "sites": [["La", "4c", 0.0169, 0.25, 0.1901], ["La", "4c", 0.3452, 0.25, 0.9242], ["Cr", "4c", 0.2745, 0.25, 0.5742], ["N", "4c", 0.0087, 0.25, 0.912], ["N", "4c", 0.2093, 0.25, 0.4086], ["N", "8d", 0.1786, 0.5026, 0.6417]], "relaxed_in": "r²SCAN", "starting_structure": "a calculated one from the Alexandria database"}, "ground_state": {"method": "r²SCAN", "program": "our DFT code", "energy_above_hull_meV_per_atom": 0, "magnetic_order": "none"}, "run_times": {"this_property": ["Our DFT code, r²SCAN single point with density of states (28 atoms, 60 k-points, 480-point k-mesh for the density of states): 74 s on 16 vCPUs (AMD EPYC)."]}}